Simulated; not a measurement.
{"formula": "WSe2", "space_group": "P6_3/mmc", "property": "a dopant's or impurity's charge states, levels and formation energy", "of": {"defect": "Te on Se's site"}, "series": ["Guests on Se's site in WSe2 (P6_3/mmc)", "Te on Se's site in different crystals"], "results": {"r²SCAN+rVV10": {"method": {"name": "r²SCAN+rVV10 supercell at one k-point, searched from several starting structures in PBEsol, corrected for its size, and set against HSE06's band edges, with the energies of the states that are stable or nearly so from a larger supercell of 114 atoms at four k-points", "program": "VASP 6.6.1 for the supercells and the alignment of the band edges, and our DFT code for the host's permittivities, gap in HSE06 and competing phases, with our own scripts for the search, the relaxations and the size correction", "known_error": "As it's run here, against 16 measured levels of s and p elements on a site (12 in Si or Ge), this method was 0.09 eV off on average, or 7% of the gap (34% at worst), where guessing mid-gap is 31% off. That passed our mark. It gave no value for 2 more. The tests of the method as it's run here weren't blind: the calculation, and our rules for which values count, were refined after results on those cases had been seen, though nothing was fitted to them. Formation energies were checked only for 8 interstitial 3d metals in Si, and were 0.43 eV (16%) from measured ones on average, and mostly too low.", "formation_energies": "They are VASP's, all raised by 0.01 eV, which is our DFT code's difference from it on single points at a charge of 0, each with its own elements. That is because VASP's PAW files here are lighter."}, "values": {"host_band_gap_in_HSE06_eV": 1.5, "stable_charges": [0], "transition_levels": [], "formation_energy_with_fermi_level_at_valence_band_top_eV": {"0": 0.17}, "formation_energy_with_fermi_level_in_mid_gap_eV": 0.17, "growth_for_these_energies": {"favours_the_defect": "most", "chemical_potentials_from_elements_at_0_K_eV": {"Te": -0.17, "Se": -0.92}, "in_equilibrium_with": ["solid WTe₂ from the Materials Project"]}}, "bader_charges": {"method": "Bader's partition of r²SCAN+rVV10's density in our DFT code, on VASP's structures and spins, in units of e. They are usually much smaller than formal charges.", "by_the_cell's_charge": {"0": {"guest": -0.22, "atom_that_it_replaces": -0.59, "nearest_neighbours": [{"element": "W", "count": 3, "mean_charge": 1.09, "in_the_perfect_crystal": 1.18}]}}}, "second_code": {"method": "Our DFT code repeated the stable states in r²SCAN+rVV10 as single points on VASP's structures and spins, with its own PAW files and its own energies of the elements. It then searched each for a lower electronic state, with the spin free and the atoms held. The structures, the band edges, any change in a larger supercell and any hydrogen-like estimate are taken from the first calculation, so those aren't checked.", "formation_energy_from_the_elements_in_mid_gap": {"VASP_eV": 0.91, "dft_eV": 0.92, "difference_as_percent": 0.8}, "search_by_charge": {"0": "It found no state more than 0.05 eV lower."}}}, "HSE06": {"method": {"name": "HSE06 supercell at one k-point, with the atoms relaxed from where r²SCAN+rVV10 left them after a search in PBEsol, and corrected for its size, with r²SCAN+rVV10's changes of energy in a larger supercell of 114 atoms at four k-points", "program": "Our DFT code, after the semilocal runs in VASP 6.6.1, with our own scripts for the search, the relaxations and the size correction", "known_error": "As it's run here, against 18 measured levels of s and p elements on a site (13 in Si or Ge), this method was 0.08 eV off on average, or 9% of the gap (36% at worst), and mostly too high, where guessing mid-gap is 32% off. That passed our mark. The tests of the method as it's run here weren't blind: the calculation, and our rules for which values count, were refined after results on those cases had been seen, though nothing was fitted to them."}, "values": {"host_band_gap_eV": 1.51, "stable_charges": [0], "transition_levels": []}}, "DD-RSH-CAM": {"method": {"name": "DD-RSH-CAM supercell at one k-point, with the atoms relaxed from where r²SCAN+rVV10 left them after a search in PBEsol, and corrected for its size, with r²SCAN+rVV10's changes of energy in a larger supercell of 114 atoms at four k-points", "program": "Our DFT code, after the semilocal runs in VASP 6.6.1, with our own scripts for the search, the relaxations and the size correction", "known_error": "As it's run here, against 16 measured levels of s and p elements on a site (13 in Si or Ge), this method was 0.10 eV off on average, or 10% of the gap (42% at worst), and mostly too high, where guessing mid-gap is 31% off. That passed our mark. It gave no value for 2 more. The tests of the method as it's run here weren't blind: the calculation, and our rules for which values count, were refined after results on those cases had been seen, though nothing was fitted to them."}, "values": {"host_band_gap_eV": 1.51, "stable_charges": [0], "transition_levels": []}}}, "agreement": "The functionals r²SCAN+rVV10, HSE06 and DD-RSH-CAM agree that this defect stays neutral, with no donor or acceptor level. These results aren't independent: the hybrids start from r²SCAN+rVV10's structures and spins, or from each other's, and try no other charge, and r²SCAN+rVV10 takes HSE06's band edges.", "formation_energy_from_the_elements_in_mid_gap": {"about": "The guest comes from its element at 0 K, and any atom that it replaces returns to its own, so no compound limits their chemical potentials. The Fermi level is in the middle of HSE06's gap, and each method has its own lowest charge there. The elements have r²SCAN's structures and magnetic orders in each method, but for weak moments and moves worth under 0.05 eV, and any change that r²SCAN found in a larger supercell is added in each. Unless it's noted otherwise, the r²SCAN and rev-vdW-DF2 values are VASP's, shifted by our DFT code's difference from it on single points in r²SCAN. The HSE06 value comes from the same code and supercells as its levels, with no dispersion forces. The rev-vdW-DF2 value comes from single points in VASP on r²SCAN's structures and spins, at each charge within 0.5 eV of the lowest in r²SCAN. HSE06's and rev-vdW-DF2's formation energies haven't been checked against measurements.", "r²SCAN+rVV10": {"program": "VASP, shifted towards our DFT code", "charge": 0, "energy_eV": 0.92}, "HSE06": {"program": "our DFT code", "charge": 0, "energy_eV": 0.89, "by_charge_with_fermi_level_at_valence_band_top_eV": {"0": 0.89}}, "rev-vdW-DF2": {"program": "VASP, shifted towards our DFT code", "charge": 0, "energy_eV": 0.86}, "agreement": {"on_the_sign": "they agree", "spread_eV": 0.06, "spread_as_percent_of_the_mean_size": 7}}, "explaining_quantities": {"about": "These are for the first supercell, and the charges that came out stable, except those whose energy is only an estimate. Each functional relaxes from the last one's structure, and stops once it's predicted to gain under 8 meV more (16 in r²SCAN, after its first step), so distances may be a few hundredths of an Å off its own minimum, or still the last one's. One k-point can split bonds that should be equal, by as much as 6% for a soft centre in a narrow gap, and so a splitting of that size doesn't show a real distortion. A guest's move off its site may be false too. Orbitals are Kohn–Sham ones at the supercell's one k-point, which misses the band edges, and count from that functional's own valence-band top with no correction for the cell's charge, so they aren't transition levels. The nearest atoms needn't all be bonded.", "host_band_edges_on_r²SCAN+rVV10's_structure_with_the_mean_potentials_aligned": {"r²SCAN+rVV10": {"valence_band_top_eV": 0.0, "conduction_band_bottom_eV": 1.12}, "HSE06": {"valence_band_top_eV": -0.2, "conduction_band_bottom_eV": 1.3}}, "host_static_permittivity_in_r²SCAN_principal_values": [6.3, 14.6, 14.6], "r²SCAN+rVV10": {"moments_and_shares": "within VASP's atomic spheres", "nearest_atoms_of_the_replaced_atom_Å": {"W": [2.52, 2.53, 2.53]}, "by_charge": {"0": {"no_atom_moved_in_this_functional": true, "nearest_atoms_Å": {"W": [2.69, 2.7, 2.7], "Se": [3.32, 3.32, 3.33, 3.33, 3.33, 3.33]}, "guest_off_its_site_Å": 0.21, "largest_move_of_a_host_atom_Å": 0.03, "the_cell's_moment_μB": 0, "highest_filled_orbital": {"eV": -0.24, "percent_on_the_guest": 1}, "lowest_empty_orbital": {"eV": 1.46, "percent_on_the_guest": 1}}}}, "HSE06": {"moments_and_shares": "Hirshfeld's and Voronoi's, in our DFT code", "nearest_atoms_of_the_replaced_atom_Å": {"W": [2.52, 2.52, 2.52]}, "by_charge": {"0": {"no_atom_moved_in_this_functional": true, "nearest_atoms_Å": {"W": [2.69, 2.69, 2.7], "Se": [3.32, 3.32, 3.33, 3.33, 3.33, 3.33]}, "guest_off_its_site_Å": 0.21, "largest_move_of_a_host_atom_Å": 0.03, "the_cell's_moment_μB": 0, "highest_filled_orbital": {"eV": -0.28, "percent_on_the_guest": 1}, "lowest_empty_orbital": {"eV": 1.87, "percent_on_the_guest": 2}}}}, "DD-RSH-CAM": {"moments_and_shares": "Hirshfeld's and Voronoi's, in our DFT code", "nearest_atoms_of_the_replaced_atom_Å": {"W": [2.52, 2.52, 2.52]}, "by_charge": {"0": {"no_atom_moved_in_this_functional": true, "nearest_atoms_Å": {"W": [2.69, 2.69, 2.7], "Se": [3.32, 3.32, 3.33, 3.33, 3.33, 3.33]}, "guest_off_its_site_Å": 0.21, "largest_move_of_a_host_atom_Å": 0.03, "the_cell's_moment_μB": 0, "highest_filled_orbital": {"eV": -0.26, "percent_on_the_guest": 1}, "lowest_empty_orbital": {"eV": 1.88, "percent_on_the_guest": 2}}}}}, "structure": {"host": {"relaxed_in": "r²SCAN+rVV10", "relaxed_by": "our DFT code", "cell": {"a": 3.3, "c": 13.151}, "sites": [["W", "2c", "1/3", "2/3", 0.25], ["Se", "4f", "1/3", "2/3", 0.6234]], "starting_structure": "a measured one from the Crystallography Open Database"}, "defect_in_r²SCAN+rVV10": {"supercell_vectors_Å": [[9.9, 0.0, 0.0], [4.95, 8.574, 0.0], [0.0, 0.0, 13.151]], "the_16_nearest_atoms_from_the_guest_by_charge_Å": {"0": [["W", -1.67, -0.96, 1.88], ["W", 1.68, -0.97, 1.88], ["W", 0.0, 1.94, 1.88], ["Se", 3.32, 0.0, 0.23], ["Se", 1.66, 2.87, 0.23], ["Se", -3.32, 0.0, 0.23], ["Se", -1.67, 2.87, 0.23], ["Se", 1.66, -2.88, 0.23], ["Se", -1.66, -2.88, 0.23], ["Se", 0.0, 0.0, 3.5], ["Se", -1.65, -0.95, -3.05], ["Se", 1.66, -0.96, -3.05], ["Se", 0.0, 1.91, -3.05], ["W", 0.0, -3.81, 1.89], ["W", -3.3, 1.91, 1.89], ["W", 3.3, 1.91, 1.89]]}}}, "notes": {"on all the methods": ["Charges from +2 to −2 were calculated, in a supercell of 54 atoms whose images lie 9.9 Å apart. There, at one mean-value k-point, away from Γ, VASP relaxed 19 defect structures with PBEsol, and then, with r²SCAN+rVV10, the best at each charge that the defect held. A relaxation stops, often at its first step in the second functional, once it is predicted to gain under 4 meV more in the first or 8 meV in the second (16 after its first step), and that gain is counted. One that runs out of steps may have up to 50 meV left. The size correction (after Kumagai and Oba) uses a static permittivity of 6.4 to 14.6 by axis. That correction takes the crystal as uniform, and served for the search's comparisons of sites, structures and spins in PBEsol and r²SCAN+rVV10, and for relaxation energies. For the formation energies and levels it was then replaced, in each functional and supercell, by a like correction for a Gaussian charge in a stack of dielectric slabs, one for each layer, with 0.7 Å of vacuum between them and the same overall permittivities. That includes a dipole across the nearest gap between layers, whose size was matched to the far atoms' potentials. None of the tests against measurements used the slabs. Of the structures in PBEsol, 4 began from random distortions, at a charge of 0. Where PBEsol left other forms near the best there, the lowest few were relaxed in r²SCAN+rVV10 too. That stage found no clearly lower state that is counted.", "Each layer's mean position in its plane was held, since in a supercell one defect can make whole layers slide, as it couldn't in a large crystal.", "An electron that might trap itself beside it wasn't sought.", "Only the nearest neighbours are listed, so longer bonds may be left out.", "Every value leaves out spin–orbit coupling, which in r²SCAN+rVV10 narrows the host's gap by 0.08 eV (7%).", "The host was relaxed with its symmetry kept. On a coarser k-mesh that both codes took, VASP's gap with the supercell's PAW files differs from our DFT code's in HSE06 by +0.019 eV (+1.3%), and in DD-RSH-CAM by +0.040 eV (+2.7%).", "DD-RSH-CAM's share of exact exchange comes from the electronic permittivity in r²SCAN, and wasn't made self-consistent. Fitted to the screening in the random-phase approximation on r²SCAN's bands, its inverse range is 1.36 Å⁻¹.", "The search can still miss a lower structure. In 91 settled defects of a random sample, twelve further random starting structures at each charge that they held lowered the least energy at some Fermi level by over 0.1 eV in 11, in r²SCAN's first supercell. The median of those falls was 0.4 eV (17% of the gap), and the largest 1.9 eV. Counting unstable charges too, 27 of 424 states fell by over 0.1 eV. This record's values include no such further random structures.", "To scale any error here, 0.1 eV is 6.7% of this crystal's gap in HSE06. The tests and other runs of ours that the methods' notes cite mostly used earlier builds of the programs."], "on r²SCAN+rVV10": ["Aligned by the mean electrostatic potential, HSE06's valence-band top lies 0.20 eV below r²SCAN+rVV10's, and its conduction-band bottom 0.18 eV above r²SCAN+rVV10's, whose gap is 1.12 eV with the supercell's settings. Unless it is said below, a deep level stays put while those edges move, so its depth changes by that edge's shift.", "With r²SCAN+rVV10, VASP also relaxed the states that are stable or nearly so in a larger supercell, of 114 atoms whose images lie 14.4 Å apart, and corrected them likewise. That changed their energies by 0.00 eV at 0. In that cell they and the perfect crystal were last relaxed with four k-points in place of one, which by itself changed their energies by up to 0.01 eV. The results include those changes, while the structures are the first cell's. Any other charge takes the change of the nearest one that was repeated. Counting from the valence-band top, the first cell alone gave no level in the gap.", "The defect is neutral at every Fermi level, with no level in the gap.", "At a charge of 0, it has 3 W at 2.70 Å, where Se had 3 W at 2.53 Å.", "The chemical potentials rest on energies at 0 K in r²SCAN+rVV10, by our DFT code, of the elements, the host and any competing phases, each relaxed within its symmetry and searched for lower magnetic states in small cells. Those phases were picked from lists of known and predicted crystals by earlier calculations and learned potentials' estimates, so one may have been missed. Unmeasured cells that seem to be only the host with a little of the guest weren't counted.", "The formation energy depends only on the difference between the two chemical potentials, and other pairs may give the same."], "on HSE06": ["Our DFT code then relaxed the perfect cell and one of the defect's structures in HSE06, on the same lattice but without dispersion forces. The perfect cell's atoms moved by up to 0.01 Å, which gained 0.03 eV, and the defect's structures were given the same moves beforehand. The valence-band top and the gap of 1.51 eV are HSE06's by our DFT code for the crystal's own cell, whose atoms were relaxed likewise, but on a k-mesh and with its symmetry kept. That widened the gap by 0.01 eV.", "At each structure's end our DFT code searched for a lower electronic state, with the net spin free. The atoms were held in that search, so it can miss a state that is lower only once they have moved. For the states that count it found none more than 0.03 eV lower.", "With r²SCAN+rVV10, VASP also relaxed the states that are stable or nearly so in a larger supercell, of 114 atoms whose images lie 14.4 Å apart, and corrected them likewise. That changed their energies by 0.00 eV at 0. In that cell they and the perfect crystal were last relaxed with four k-points in place of one, which by itself changed their energies by up to 0.01 eV. HSE06 wasn't run in that cell, and its energies at those charges are given the same changes. Any other charge takes the change of the nearest one that was repeated.", "The defect is neutral at every Fermi level, with no level found in the gap. No positive state was found to be stable in the gap. No negative state was found to be stable in the gap.", "Counting from the valence-band top, the study from r²SCAN+rVV10's energies, in HSE06's gap of 1.50 eV on r²SCAN's structure, has no level in the gap.", "At a charge of 0, it has 3 W at 2.69 Å, where Se had 3 W at 2.52 Å.", "The defect's own relaxation in HSE06 gained 0.00 eV at 0."], "on DD-RSH-CAM": ["Our DFT code then relaxed the perfect cell and one of the defect's structures in DD-RSH-CAM, on the same lattice but without dispersion forces. The perfect cell's atoms moved by up to 0.01 Å, which gained 0.02 eV, and the defect's structures were given the same moves beforehand. The valence-band top and the gap of 1.51 eV are DD-RSH-CAM's by our DFT code for the crystal's own cell, whose atoms were relaxed likewise, but on a k-mesh and with its symmetry kept. That widened the gap by 0.01 eV. DD-RSH-CAM's share of exact exchange falls from 100% at short range to 8% at long range, which is the inverse of the crystal's electronic permittivity, and is half way between at 0.4 Å. Where a band edge is made of d levels whose shell isn't full, DD-RSH-CAM's gap can be far too wide: by 1 to 3 eV in the monoxides from MnO to NiO (Liu et al., 2020, J. Phys.: Condens. Matter 32, 015502). In our tests it is 0.7 eV too wide in TiO₂, whose shell is empty, and in LiCoO₂, whose cobalt has no moment, it is 6.5 eV where HSE06 gives 4.2.", "At each structure's end our DFT code searched for a lower electronic state, with the net spin free. The atoms were held in that search, so it can miss a state that is lower only once they have moved. For the states that count it found none more than 0.03 eV lower.", "With r²SCAN+rVV10, VASP also relaxed the states that are stable or nearly so in a larger supercell, of 114 atoms whose images lie 14.4 Å apart, and corrected them likewise. That changed their energies by 0.00 eV at 0. In that cell they and the perfect crystal were last relaxed with four k-points in place of one, which by itself changed their energies by up to 0.01 eV. DD-RSH-CAM wasn't run in that cell, and its energies at those charges are given the same changes. Any other charge takes the change of the nearest one that was repeated.", "The defect is neutral at every Fermi level, with no level found in the gap. No positive state was found to be stable in the gap. No negative state was found to be stable in the gap.", "Counting from the valence-band top, the study from r²SCAN+rVV10's energies, in HSE06's gap of 1.5 eV, has no level in the gap.", "At a charge of 0, it has 3 W at 2.69 Å, where Se had 3 W at 2.52 Å.", "The defect's own relaxation in DD-RSH-CAM gained 0.00 eV at 0."]}, "run_times": ["HSE06 single point, with a search for lower states, in our DFT code (54 atoms): 301 s on 8 vCPUs (AMD EPYC).", "HSE06 relaxation, with a search for lower states, in our DFT code, 2 runs (54 atoms): 198 to 347 s each on 8 vCPUs (AMD EPYC).", "HSE06 band edges of the host in our DFT code (6 atoms): 7 s on 16 vCPUs (AMD EPYC).", "HSE06 relaxation of the host's own cell in our DFT code (6 atoms): 26 s on 8 vCPUs (Intel Xeon).", "HSE06 band edges of the host in our DFT code (6 atoms): 41 s on 8 vCPUs (Intel Xeon).", "DD-RSH-CAM single point, with a search for lower states, in our DFT code (54 atoms): 548 s on 8 vCPUs (AMD EPYC).", "DD-RSH-CAM relaxation, with a search for lower states, in our DFT code, 2 runs (54 atoms): 205 to 557 s each on 8 vCPUs (AMD EPYC).", "DD-RSH-CAM band edges of the host in our DFT code (6 atoms): 7 s on 16 vCPUs (AMD EPYC).", "DD-RSH-CAM relaxation of the host's own cell in our DFT code (6 atoms): 17 s on 8 vCPUs (Intel Xeon).", "DD-RSH-CAM band edges of the host in our DFT code (6 atoms): 17 s on 8 vCPUs (AMD EPYC).", "HSE06 single point of a reference in our DFT code, 2 runs (3 atoms): 25 to 26 s each on 8 vCPUs (AMD EPYC, Intel Xeon).", "r²SCAN+rVV10 single point, with a search for lower states, in our DFT code, 2 runs (54 atoms): 150 to 359 s each on 8 vCPUs (AMD EPYC, Intel Xeon).", "r²SCAN+rVV10 single point of a reference in our DFT code, 2 runs (3 atoms): 3 to 18 s each on 8 vCPUs (AMD EPYC, Intel Xeon)."]}